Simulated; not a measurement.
{"formula": "CsHg2AuCl8", "space_group": "P-1", "property": "relaxed structure and formation energy", "method": {"name": "r²SCAN+rVV10", "program": "dft", "known_error": "On layered crystals in our tests, it missed measured formation enthalpies by 0.08 eV per atom and volumes by 1.9% on average. Its competing phases and elements may have used any of our builds. Put on one zero, their energies agreed within 0.13 meV per atom in nine of ten, but about one magnetic run in fifty ended in another state."}, "notes": ["The values with spin–orbit coupling rest on a further run, with no atom moved. All the others leave it out.", "The hull is built from a list of measured and predicted phases of these elements, in the same method. Most of those were relaxed by a learned potential and then loosely by DFT, which in a few left the potential's cell as it was.", "In our tests the cohesive energies of 22 transition metals missed by 0.4 eV per atom on average, and a compound carries its elements' errors in proportion.", "A label such as Cl1 counts that element's sites, in the structure's order.", "The formation energy is relative to bcc Cs, solid Hg, fcc Au and Cl₂ molecules.", "Our list of phases has no other structure of this formula, so none was compared.", "In our tests on compounds of Rh, Ir, Pd, Pt or Au with oxygen or a halogen, the gap in r²SCAN+rVV10 was typically 30 to 50% narrower than HSE06's, which may itself be too wide."], "caution": "Some of these results are doubtful; see the notes after them.", "structure": {"cell": {"a": 6.553, "b": 6.787, "c": 9.106, "alpha": 81.83, "beta": 77.77, "gamma": 67.75}, "sites": [["Cs", "1a", 0, 0, 0], ["Hg", "2i", 0.4554, 0.4968, 0.7179], ["Au", "1b", 0, 0, 0.5], ["Cl", "2i", -0.0537, 0.7737, 0.7071], ["Cl", "2i", 0.0465, 0.7382, 0.3463], ["Cl", "2i", 0.3817, 0.3033, 0.9413], ["Cl", "2i", 0.4841, 0.2497, 0.471]], "relaxed_in": "r²SCAN+rVV10", "before_relaxation": {"source": "a calculated one from the Alexandria database", "space_group": "P-1", "cell": {"a": 6.999, "b": 7.323, "c": 9.445, "alpha": 77.03, "beta": 82.82, "gamma": 72.01}, "sites": [["Cs", "1a", 0, 0, 0], ["Hg", "2i", 0.4816, 0.4892, 0.7094], ["Au", "1b", 0, 0, 0.5], ["Cl", "2i", 0.0198, 0.759, 0.7109], ["Cl", "2i", 0.046, 0.7623, 0.3621], ["Cl", "2i", 0.4407, 0.2704, 0.9246], ["Cl", "2i", 0.4586, 0.2645, 0.4805]]}}, "values": {"formation_energy_eV_per_atom": -0.974, "energy_above_hull_meV_per_atom": 53, "cohesive_energy_eV_per_atom": 2.35, "band_gap_eV": 1.78, "gap_is_direct": false, "least_direct_gap_eV": 1.79, "density_g_per_cm3": 4.61, "volume_Å3_per_atom": 30.45, "magnetic_order": "none", "formation_energy_with_spin_orbit_eV_per_atom": -0.977, "band_gap_with_spin_orbit_eV": 1.76, "least_direct_gap_with_spin_orbit_eV": 1.78, "dimensions_of_bonding": 2, "is_polar": false, "nearest_neighbours_Å": {"Au–Cl": 2.31, "Hg–Cl": 2.32, "Cs–Cl": 3.4}, "neighbours": {"Cs": "8 Cl at 3.40 to 3.90 Å [2 more Cl at 4.48 Å]", "Hg": "5 Cl (2 at 2.32 to 2.34 and 3 at 2.92 to 3.16 Å, the nearest two 167° apart)", "Au": "6 Cl (4 at 2.31 and 2 at 3.21 Å) [AuCl₄ square]", "Cl1 and Cl2": "1 Au at 2.31 Å, 1 Hg at 3.01 to 3.16 Å and 1 Cs at 3.40 to 3.41 Å", "Cl3": "1 Hg at 2.32 Å and 2 Cs at 3.71 and 3.90 Å", "Cl4": "2 Hg at 2.34 and 2.92 Å and 1 Au at 3.21 Å"}, "shortest_distances_of_other_pairs_Å": {"Hg–Hg": 3.88}, "lowest_mixture_of_other_formulas": [{"formula": "HgCl2", "space_group": "Pnma", "share_of_atoms": 0.5, "formation_energy_eV_per_atom": -0.845, "structure_is_from": "the Materials Project"}, {"formula": "CsAuCl4", "space_group": "C2/c", "share_of_atoms": 0.5, "formation_energy_eV_per_atom": -1.208, "structure_is_from": "the Materials Project"}], "energy_above_that_mixture_meV_per_atom": 53}, "notes_on_the_results": {"notes": ["DFT reaches this structure both by itself and after a learned potential has taken the relaxation's first steps. No distortion of lower symmetry was looked for, except any that an order of spins or orbitals brings, so the crystal may be unstable against one.", "The crystal's relaxation moved far from the starting structure.", "Through its 5 Cl, Hg shares edges with 1 Hg and 2 Au. Through its 6 Cl, Au shares edges with 4 Hg. That count leaves out Cs.", "The strongest bonds, judged by their lengths, form layers, and the shortest contact between those is Hg–Cl at 2.92 Å.", "No moments survive from a start with parallel spins.", "The band gap is indirect, from the zone-boundary point k = (0.5, 0.5, 0.5) to the zone-boundary point k = (0.5, 0.5, 0). The least direct gap lies at the zone-boundary point k = (0.5, 0.5, 0). Here k is in the reciprocal axes of the conventional cell."]}, "run_times": {"relaxation_and_ground_state": ["The learned potential PET-MAD, first guess at the structure, which DFT may not use (12 atoms): 12 s on 4 vCPUs (AMD EPYC).", "r²SCAN+rVV10 single point, 2 runs (12 atoms, spin-polarised): 5 s (32 k-points) and 5 s (24 k-points) on 16 vCPUs (AMD EPYC).", "r²SCAN+rVV10 single point (12 atoms, 18 k-points): 12 s on 4 vCPUs (Intel Xeon).", "r²SCAN+rVV10 relaxation, 5 runs (12 atoms): from 4 s (32 k-points, 2 steps) to 17 s (120 k-points, 2 steps) on 16 vCPUs, summing to 49 s.", "r²SCAN+rVV10 single point with band energies, 2 runs (12 atoms, 32 k-points): 11 s (bands at 31 k-points) and 20 s (bands at 76 k-points) on 16 vCPUs (Intel Xeon).", "r²SCAN+rVV10+SOC single point with band energies (12 atoms, 18 k-points, bands at 12 k-points): 20 s on 16 vCPUs (Intel Xeon).", "Together these used 31 vCPU-minutes."]}}